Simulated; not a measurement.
{"formula": "OsGe2", "space_group": "C2/m", "property": "relaxed structure and ground state", "method": {"name": "optB86b-vdW", "program": "VASP 6.6.1", "in_general": "The crystal is relaxed with density functional theory in VASP, a plane-wave PAW code, using optB86b-vdW, a nonlocal van der Waals functional, with spin. DFT starts from a learned potential's guess (PET-MAD or PET-OMat) where that lies near the starting structure, and from the starting structure too where the guess goes far. A few collinear magnetic orders are tried wherever a moment survives, and the relaxation keeps the starting symmetry unless such an order lowers it. All this is at 0 K, for perfectly ordered crystals, without zero-point energy, spin–orbit coupling or a Hubbard U. VASP gives the energies, forces and stresses, and our own optimiser moves the atoms and the cell, with the stress corrected for the finite cutoff."}, "structure": {"cell": {"a": 9.05, "b": 3.115, "c": 7.714, "beta": 119.19}, "sites": [["Os", "4i", 0.154, 0, 0.2005], ["Ge", "4i", 0.1438, 0, 0.5322], ["Ge", "4i", 0.3991, 0, 0.1114]], "relaxed_in": "optB86b-vdW", "starting_structure": "a calculated one from the Materials Project", "before_relaxation": {"space_group": "C2/m", "cell": {"a": 9.001, "b": 3.114, "c": 7.716, "beta": 119.21}, "sites": [["Os", "4i", 0.1547, 0, 0.2014], ["Ge", "4i", 0.1439, 0, 0.532], ["Ge", "4i", 0.3987, 0, 0.1086]]}}, "values": {"volume_Å3_per_atom": 15.82, "density_g_per_cm3": 11.74, "formation_energy_eV_per_atom": -0.082, "band_gap_eV": 0.0, "magnetic_order": "none"}, "notes_on_the_results": {"notes": ["Relaxed OsGe₂: space group C2/m, 6 atoms in the primitive cell, 15.82 Å³ per atom, 11.74 g/cm³", "Neighbours: Os has 8 Ge at 2.52 to 2.71 Å and 3 Os (1 at 2.99 and 2 at 3.12 Å). Ge1 has 3 Ge (1 at 2.40 and 2 at 2.70 Å) and 3 Os (2 at 2.52 and 1 at 2.61 Å). Ge2 has 5 Os (2 at 2.58, 1 at 2.62 and 2 at 2.71 Å) and 2 Ge at 2.85 Å.", "Formation energy: −0.082 eV per atom, from hcp Os (space group P6_3/mmc) and Ge (space group Fd-3m).", "Magnetism: no moments. No lower state came from starting with parallel spins.", "Band gap (optB86b-vdW): none, as the valence and conduction bands overlap, by at least 0.17 eV. The density of states at the Fermi level, averaged over about 0.1 eV, is 0.14 per eV per atom."]}, "run_times": {"this_calculation": ["VASP, optB86b-vdW single point, 4 runs (6 atoms): from 34 s (48 k-points, spin-polarised, light settings) to 2.0 min (525 k-points) on 16 vCPUs, summing to 5.4 min.", "The learned potential PET-OMat, finite-difference Hessian to precondition DFT's relaxation, 2 runs (6 atoms): 7 to 9 s each on 4 vCPUs (AMD EPYC).", "VASP, optB86b-vdW relaxation, 2 runs (6 atoms): 3.0 min (240 k-points, 3 steps) and 3.2 min (108 k-points, 6 steps) on 16 vCPUs.", "VASP, optB86b-vdW single point with band energies (6 atoms, 525 k-points, bands at 1,507 k-points): 6.3 min on 16 vCPUs (Intel Xeon).", "Together these used 4.8 vCPU-hours."]}}